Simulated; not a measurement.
{"reaction": "RuBr2 → RuBr + Br", "what": "Loss of Br from ruthenium dibromide as a radical, in the gas", "about": "Each species is calculated as one uncharged molecule in vacuum, in its lowest form found, whatever its form in a real solid, liquid or vapour. Molecules are chosen to fill series, and some have never been made.", "series": ["Loss of Br from MBr2 as a radical, in the gas", "Loss of X from RuX2 as a radical, in the gas", "Loss of Br from RuBrₙ as a radical, in the gas"], "method": {"program": "The DFT code, in Gaussian basis sets, with all electrons and scalar relativity (X2C).", "structures": "Shapes, conformers and spins were searched with the learned potential OrbMol-v2. The lowest few of each spin were then relaxed in PBE0-D3(BJ), which also gave the harmonic vibrations. That used x2c-TZVPPall on C and H, and the energies' basis on other atoms.", "energies": "Single points on those structures, each with a search for lower electronic states, in x2c-TZVPPall (quadruple zeta from K on) with added diffuse functions, and with no counterpoise correction. Open shells are unrestricted, and so is a singlet where that lowers it. Each species has the spin that is lowest in ωB97M-V, which is the main method. ωB97M(2) is a double hybrid. Its second-order term can fail badly for a partly filled d shell, above all in the first row.", "CCSD(T)": "On restricted Hartree–Fock orbitals, in x2c-TZVPPall, plus MP2's change on going to x2c-QZVPPall with added diffuse functions. Hf to Hg instead have cc-pwCVTZ-PP and cc-pwCVQZ-PP, with core potentials. The valence is correlated, with any shells just under it, and the rest is frozen. It isn't extrapolated to a complete basis. Where CCSD(T)'s reference wasn't Hartree–Fock's lowest determinant, both runs of MP2 kept that reference, by maximum overlap. ", "thermal_terms": "An ideal gas at 1 bar, of rigid rotors with PBE0-D3(BJ)'s unscaled harmonic vibrations. The entropy of modes under about 100 cm⁻¹ is damped by Grimme's formula. Only one conformer counts, so entropies and free energies of floppy molecules are rough. All the methods share these terms, and the spin–orbit shift.", "charges_and_bond_orders": "Intrinsic charges and spin populations come from the DFT code's own form of intrinsic atomic orbitals, and bond orders are Wiberg–Mayer indices in similar orbitals.", "spin_orbit_coupling": "Its shift is that of self-consistent two-component PBE0, in a triple-zeta basis with spin–orbit core potentials on heavy atoms. A light degenerate radical has its first-order lowering instead, and a free F, Cl or Br atom has its hydride's shift plus that lowering (an atom's from the DFT code's built-in PBE atom)."}, "check_against_measurements": "This reaction counts as unchecked, as the check had too few cases like it. On 30 measured transition metals' bond enthalpies (nearly all to F, Cl or methyl, and none of them to Zr or Hf), ωB97M-V is off by a mean of 18 kJ/mol (4.8%), and passes the marks that were set beforehand.", "check_of_the_search": "Of 139 random reactions that were searched again, with 2.5 times the effort and other random starts, 0 of 263 species and 2 of 32 saddles came out over 4 kJ/mol lower. The largest fall in a barrier was 41 kJ/mol (13%). The reaction enthalpies moved by a mean of 0.1 kJ/mol (0.04%). That leaves out 1 whose repeat hadn't ended.", "doubts": ["RuBr has a degenerate ground state, whose spin–orbit lowering (about 18 kJ/mol to first order) is treated only roughly, and may be missed in part or wholly. Every method shares that error.", "Some of these results are doubtful; see the notes after them."], "products_less_reactants": {"enthalpy_at_298_K_kJ_per_mol": {"ωB97M-V": 312.9, "PBE0-D3(BJ)": 341.4, "r²SCAN-D4": 362.0, "ωB97M(2)": 337.9, "CCSD(T)": 342.4}, "agreement": "The 5 values agree on its sign. They span 49 kJ/mol, or 16% of ωB97M-V's.", "its_parts_kJ_per_mol": {"ωB97M-V electronic energy": 331.6, "spin–orbit shift": -16.5, "PBE0-D3(BJ) zero-point energy": -2.2, "heating to 298 K": 0.1}, "PBE0-D3(BJ)_entropy_at_298_K_J_per_mol_K": 126, "ωB97M-V_Gibbs_energy_at_1_bar_kJ_per_mol": {"298 K": 275, "500 K": 248, "700 K": 221}, "D3(BJ)_dispersion's_part_of_PBE0's_value_kJ_per_mol": 4.7}, "the_broken_bond_in_PBE0-D3(BJ)": {"ligand": "Br", "distances_Å": {"Ru–Br": 2.371}, "bond_order": 0.84, "relaxed_force_constant_N_per_m": 208, "ligand's_intrinsic_charge_e": -0.43, "ligand's_Bader_charge_e": -0.47, "electronic_energy_to_part_the_unrelaxed_fragments_kJ_per_mol": 361, "their_relaxation_afterwards_kJ_per_mol": {"the rest": 0, "the ligand": 0}}, "ceilings_on_the_rate": {"method": "A rough ceiling, as no path was searched: the equilibrium constant, times the rate at which the two products would rejoin if every collision of hard spheres 5 Å across did so, and at most kT/h. A barrier to rejoining, a change of spin or the need to line up makes the real rate lower, perhaps by powers of ten. It's the forward rate alone, in the high-pressure limit, so a small molecule at a reactor's pressure can be far slower, and a surface far faster. The rates aren't checked against measurements, and an error of 10 kJ/mol changes one 8-fold at 300 °C. The methods share their entropies, whose error can be tenfold too, and isn't in the spread.", "200 °C": {"log10_of_the_rate_per_s": {"ωB97M-V": -18.1, "PBE0-D3(BJ)": -21.3, "r²SCAN-D4": -23.5, "ωB97M(2)": -20.9, "CCSD(T)": -21.4}, "spread_across_methods_in_powers_of_ten": 5.4, "in_ωB97M-V": {"set_by": "the products' parting", "ΔH_kJ_per_mol": 312, "log10_of_the_prefactor_of_exp(−ΔH/RT)_per_s": 16.3}}, "300 °C": {"log10_of_the_rate_per_s": {"ωB97M-V": -12.1, "PBE0-D3(BJ)": -14.7, "r²SCAN-D4": -16.5, "ωB97M(2)": -14.3, "CCSD(T)": -14.8}, "spread_across_methods_in_powers_of_ten": 4.5, "in_ωB97M-V": {"set_by": "the products' parting", "ΔH_kJ_per_mol": 311, "log10_of_the_prefactor_of_exp(−ΔH/RT)_per_s": 16.3}}, "400 °C": {"log10_of_the_rate_per_s": {"ωB97M-V": -7.8, "PBE0-D3(BJ)": -10.0, "r²SCAN-D4": -11.6, "ωB97M(2)": -9.8, "CCSD(T)": -10.1}, "spread_across_methods_in_powers_of_ten": 3.8, "in_ωB97M-V": {"set_by": "the products' parting", "ΔH_kJ_per_mol": 311, "log10_of_the_prefactor_of_exp(−ΔH/RT)_per_s": 16.3}}}, "species": [{"species": "RuBr2", "name": "ruthenium dibromide", "formula": "Br2Ru", "spin": "quintet", "⟨S²⟩_in_ωB97M-V": 6.01, "spins_tried": ["singlet", "triplet", "quintet"], "electronic_energies_of_other_low_spins_over_this_one_kJ_per_mol": {"broken-symmetry triplet (a mixture of spins, with ⟨S²⟩ = 2.96 in ωB97M-V)": {"ωB97M-V": 78.5, "PBE0-D3(BJ)": 77.8, "r²SCAN-D4": 71.8, "ωB97M(2)": 83.6}}, "starts_relaxed": {"by the learned potential": 26, "by DFT, until clearly higher": 10}, "in_PBE0-D3(BJ)": {"bonds_to_the_centre": [{"ligand": "Br", "count": 2, "distances_Å": {"Ru–Br": 2.371}, "bond_order": 0.84, "relaxed_force_constant_N_per_m": 208, "ligand's_intrinsic_charge_e": -0.43}], "angles_degrees": {"Br–Ru–Br": [180]}, "centre's_charge_e": {"intrinsic": 0.87, "Bader": 0.93}, "centre's_intrinsic_spin_population": 3.52, "dipole_moment_D": 0.0, "highest_filled_level_eV": -7.87, "orbital_gap_eV": 3.74, "zero_point_energy_kJ_per_mol": 3.8, "entropy_at_298_K_J_per_mol_K": 312, "strongest_harmonic_infrared_bands_[cm⁻¹,km/mol]": [[326, 103]], "atoms_Å": "Ru 0.000 0.000 0.000; Br 2.197 -0.175 0.873; Br -2.197 0.175 -0.873"}}, {"species": "RuBr", "name": "ruthenium monobromide", "formula": "BrRu", "spin": "quartet", "⟨S²⟩_in_ωB97M-V": 3.76, "spins_tried": ["doublet", "quartet", "sextet"], "electronic_energies_of_other_low_spins_over_this_one_kJ_per_mol": {"broken-symmetry doublet (a mixture of spins, with ⟨S²⟩ = 1.74 in ωB97M-V)": {"ωB97M-V": 63.0, "PBE0-D3(BJ)": 65.2, "r²SCAN-D4": 60.4, "ωB97M(2)": 66.0}}, "starts_relaxed": {"by the learned potential": 30, "by DFT, until clearly higher": 3}, "in_PBE0-D3(BJ)": {"bonds_to_the_centre": [{"ligand": "Br", "count": 1, "distances_Å": {"Ru–Br": 2.391}, "bond_order": 0.88, "relaxed_force_constant_N_per_m": 175, "ligand's_intrinsic_charge_e": -0.48}], "centre's_charge_e": {"intrinsic": 0.48, "Bader": 0.51}, "centre's_intrinsic_spin_population": 2.95, "dipole_moment_D": 4.81, "highest_filled_level_eV": -6.01, "orbital_gap_eV": 3.14, "zero_point_energy_kJ_per_mol": 1.5, "entropy_at_298_K_J_per_mol_K": 262, "strongest_harmonic_infrared_bands_[cm⁻¹,km/mol]": [[258, 18]], "atoms_Å": "Ru 0.000 0.000 0.000; Br 0.252 1.064 2.126"}}, {"species": "Br", "name": "bromine atom", "formula": "Br", "smiles": "[Br]", "spin": "doublet", "⟨S²⟩_in_ωB97M-V": 0.752}], "notes_on_the_results": {"doubts": ["ωB97M-V's reaction energy is 29 kJ/mol below CCSD(T)'s 361 (both electronic), so the main value is unsure.", "RuBr2 has a degenerate ground state, whose spin–orbit lowering (about 12 kJ/mol to first order) is treated only roughly, and may be missed in part or wholly. Every method shares that error.", "The DFT code warned of RuBr in CCSD(T) (reference not lowest), so that method's value is less sure."]}, "run_times": ["search over shapes, conformers and spins, with the learned potential OrbMol-v2, 2 runs (2 to 3 atoms): 10 to 11 s each on 4 vCPUs (AMD EPYC).", "PBE0-D3(BJ) relaxations and vibrations, in the DFT code, 3 runs (1 to 3 atoms): 7 to 4,436 s each on 4 vCPUs (AMD EPYC, Intel Xeon).", "single points in four functionals, with PBE0's charges and bond orders, in the DFT code, 5 runs (1 to 3 atoms): 12 to 632 s each on 4 vCPUs (AMD EPYC, Intel Xeon).", "PBE0 single points without and with spin–orbit coupling, in the DFT code, 3 runs (2 to 3 atoms): 3 to 61 s each on 4 vCPUs (AMD EPYC).", "CCSD(T) in a triple-zeta basis, and MP2 in a quadruple-zeta one, in the DFT code (3 atoms): 99 s on 8 vCPUs (AMD EPYC).", "CCSD(T) in a triple-zeta basis, and MP2 in a quadruple-zeta one, in the DFT code, 3 runs (1 to 2 atoms): 4 to 146 s each on 4 vCPUs (AMD EPYC).", "PBE0-D3(BJ) single points of the two unrelaxed fragments, in the DFT code (2 atoms): 24 s on 4 vCPUs (AMD EPYC)."]}